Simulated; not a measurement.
{"formula": "RuSe2", "space_group": "C2/m", "property": "one free layer's structure and bands, and the energy to peel it off the crystal", "method": {"name": "r²SCAN+rVV10, with HSE06 for the gap that is marked so", "program": "dft", "known_error": "In our tests its exfoliation energies lay within the wide scatter of measurements for three crystals and 35% under the one measurement for a fourth, the gaps of 11 monolayers were on average a fifth narrower than tunnelling spectra give on a substrate (which itself narrows them), and the ionisation energies of three dichalcogenides were within 0.15 eV of the usual values on a substrate, so that with the narrow gaps their affinities came out 0.4 to 0.6 eV too large, while wide-gap BN's ionisation energy was 1.5 eV too small. Those tests were all without HSE06."}, "notes": ["X lies along the layer's a, and Y along its b.", "The layer's values leave out spin–orbit coupling.", "The shortest contact between the crystal's layers is Se–Se.", "The layer was relaxed with about 14 Å of vacuum between its images, keeping its symmetry, and wasn't tested for distortions or unstable vibrations. Its cell is converged to about 0.3% by its stress, with any steps made between relaxations in fixed cells.", "The space group and the ground state are the bulk crystal's, as are the sizes of the errors in the later notes, though their warnings about the method hold for the layer too."], "caution": "Some of these results are doubtful; see the notes after them.", "structure": {"free_layer": {"layer_group_in_its_standard_setting": "p2_1/m11", "cell": {"a": 3.553, "b": 5.734, "gamma": 90.0}, "columns": ["element", "x", "y", "height_Å"], "atoms": [["Ru", 0.25, 0.8026, -0.021], ["Ru", 0.75, 0.1974, 0.021], ["Se", 0.75, 0.9072, -1.654], ["Se", 0.25, 0.4097, -1.249], ["Se", 0.75, 0.5903, 1.249], ["Se", 0.25, 0.0929, 1.654]], "relaxed_in": "r²SCAN+rVV10"}, "bulk_crystal": {"cell": {"a": 12.323, "b": 3.567, "c": 5.738, "beta": 101.46}, "sites": [["Ru", "4i", 0.2487, 0, 0.3018], ["Se", "4i", 0.147, 0, 0.8657], ["Se", "4i", 0.3864, 0, 0.6536]], "relaxed_in": "r²SCAN+rVV10", "starting_structure": "a calculated one from the Alexandria database"}}, "values": {"exfoliation_energy_meV_per_Å2": 24.2, "exfoliation_energy_meV_per_atom": 83, "layer_band_gap_eV": 0.98, "layer_gap_is_direct": false, "layer_least_direct_gap_eV": 1.15, "layer_valence_top_at": "a point 0.4 of the way from Γ to X", "layer_conduction_bottom_at": "a point 0.6 of the way from Γ to Y", "layer_band_gap_hse06_eV": 1.68, "layer_ionisation_energy_eV": 5.41, "layer_electron_affinity_eV": 4.43, "layer_magnetic_order": "none", "layer_thickness_between_outermost_nuclei_Å": 3.31, "layer_strain_when_freed_percent": {"least": -0.4, "greatest": -0.1}, "layer_spacing_in_the_crystal_Å": 6.04, "shortest_contact_between_layers_Å": 3.59}, "ground_state": {"method": "r²SCAN+rVV10", "program": "dft", "energy_above_hull_meV_per_atom": 139, "magnetic_order": "none"}, "notes_on_the_results": {"notes": ["Where the edges lie is less sure than the gap, since other valleys may come close.", "In HSE06, by the DFT code, at the same positions and without spin–orbit coupling, the layer's gap is 1.68 eV, direct or nearly so. The crystal's gap in HSE06 is 0.66 eV.", "The remaining notes are on the crystal's structure and ground state.", "The crystal lies 139 meV per atom above another structure of this formula, a measured one (COD 9014395) in space group Pa-3.", "In r²SCAN+rVV10, a gap as narrow as this crystal's is often half the real one, or less."]}, "run_times": {"this_property": ["r²SCAN+rVV10 single point, 10 runs (6 atoms): from 11 s to 35 s (both of those: 324 k-points) on 4 vCPUs, summing to 4.0 min.", "r²SCAN+rVV10 single point (6 atoms, 324 k-points): 6 s on 16 vCPUs (AMD EPYC).", "r²SCAN+rVV10 relaxation in a fixed cell, 4 runs (6 atoms, 54 k-points, cell with vacuum): from 5 s (5 steps) to 8 s (6 steps) on 16 vCPUs, summing to 26 s.", "r²SCAN+rVV10 single point with band energies, 2 runs (6 atoms, 54 k-points, cell with vacuum): 7 s (bands at 116 k-points) and 9 s (bands at 67 k-points) on 16 vCPUs.", "HSE06 single point with band energies (6 atoms, 70 k-points, bands at 11 k-points): 64 s on 32 vCPUs (Intel Xeon).", "HSE06 single point with band energies (6 atoms, 128 k-points, bands at 9 k-points): 22 s on 16 vCPUs (AMD EPYC).", "HSE06 single point (6 atoms, 128 k-points): 12 s on 16 vCPUs (AMD EPYC).", "Together these used 72 vCPU-minutes."]}}